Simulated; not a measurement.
{"formula": "Li4GeS4", "space_group": "Pnma", "property": "relaxed structure and ground state", "method": {"name": "HSEsol", "program": "dft", "in_general": "The crystal is relaxed with density functional theory in a plane-wave PAW code, using HSEsol, a hybrid of PBEsol with a quarter of exact exchange at short range, with spin. DFT starts from a learned potential's guess (PET-MAD or PET-OMat) where that lies near the starting structure, and from the starting structure too where the guess goes far. A few collinear magnetic orders are tried wherever a moment survives, and the relaxation keeps the starting symmetry unless such an order lowers it. All this is at 0 K, for perfectly ordered crystals, without zero-point energy, spin–orbit coupling, a Hubbard U or long-range dispersion forces. Here r²SCAN relaxes each crystal first and searches its magnetic orders. HSEsol then relaxes it again on a coarser k-mesh, and its energy is corrected to the usual mesh by the change that r²SCAN shows between the two. In HSE06, where we tested it, that leaves an error of about 2 meV per atom in an insulator, and up to 20 in a metal. Where both functionals give a crystal no moments and a gap of over 0.15 eV, and r²SCAN shows that the coarser mesh displaces its structure, that is corrected in the same way.", "caveats": ["HSEsol keeps HSE06's screening length, which HSE06's authors chose partly by its agreement with 13 solids' measured band gaps, and this crystal may have been among them."]}, "structure": {"cell": {"a": 13.962, "b": 7.682, "c": 6.084}, "sites": [["Li", "4a", 0, 0, 0], ["Li", "4c", 0.0875, 0.25, 0.3713], ["Li", "8d", 0.1774, 0.5009, 0.8125], ["Ge", "4c", 0.4114, 0.25, 0.852], ["S", "4c", 0.062, 0.25, 0.7697], ["S", "4c", 0.4148, 0.25, 0.2129], ["S", "8d", 0.1564, 0.5138, 0.2194]], "relaxed_in": "HSEsol", "starting_structure": "a measured one from the Crystallography Open Database", "before_relaxation": {"space_group": "Pnma", "cell": {"a": 14.034, "b": 7.755, "c": 6.15}, "sites": [["Li", "4a", 0, 0, 0], ["Li", "4c", 0.0873, 0.25, 0.3685], ["Li", "8d", 0.1768, 0.5027, 0.8003], ["Ge", "4c", 0.4108, 0.25, 0.8506], ["S", "4c", 0.061, 0.25, 0.7685], ["S", "4c", 0.4129, 0.25, 0.2034], ["S", "8d", 0.1572, 0.5149, 0.2242]]}}, "values": {"volume_Å3_per_atom": 18.13, "density_g_per_cm3": 2.33, "formation_energy_eV_per_atom": -1.182, "band_gap_eV": 3.56, "least_direct_gap_eV": 3.6, "magnetic_order": "none"}, "measured": ["Measured at an unlisted temperature: a = 14.034 Å, b = 7.755 Å and c = 6.150 Å (Solid State Ionics 154, 789, 2002; COD 1531922). The relaxed volume is 2.5% smaller. In the measured cell, the relaxed fractional coordinates put every atom within 0.08 Å of its measured place."], "notes_on_the_results": {"notes": ["Relaxed Li₄GeS₄: space group Pnma, 36 atoms in the primitive cell, 18.13 Å³ per atom, 2.33 g/cm³", "Neighbours: Li1 has 6 S (2 at 2.53, 2 at 2.56 and 2 at 2.86 Å) and 2 Li at 2.73 Å [LiS₆ octahedron, uneven bonds, angles 86 to 94°]. Li2 and Li3 have 4 S at 2.39 to 2.53 Å [LiS₄, with angles of 93 to 124°]. Ge has 4 S (3 at 2.20 and 1 at 2.23 Å) [GeS₄ tetrahedron]. S1 has 1 Ge at 2.23 Å and 5 Li (1 at 2.45 and 4 at 2.53 Å). S2 has 1 Ge at 2.20 Å and 5 Li (2 at 2.39, 1 at 2.46 and 2 at 2.86 Å). S3 has 1 Ge at 2.20 Å and 4 Li at 2.39 to 2.56 Å. The shortest Li–Ge distance is 2.98 Å.", "Formation energy: −1.182 eV per atom, from bcc Li (space group Im-3m), Ge (space group Fd-3m) and orthorhombic S₈ (space group Fddd).", "Magnetism: no moments.", "r²SCAN had relaxed the crystal to 18.66 Å³ per atom.", "Band gap (HSEsol): 3.56 eV, indirect, from Γ to a point near k = (0, 0, 0.33). The least direct gap is 3.60 eV, at Γ. On this structure r²SCAN's gap is 2.98 eV, and its least direct gap is 3.03 eV. Here k is in the reciprocal axes of the conventional cell."]}, "run_times": {"this_calculation": ["The learned potential PET-MAD, first guess at the structure, which DFT may not use (36 atoms): 14 s on 4 vCPUs (Intel Xeon).", "r²SCAN single point, 3 runs (36 atoms): from 7 s to 11 s (both of those: 60 k-points) on 16 vCPUs (AMD EPYC), summing to 29 s.", "r²SCAN single point (36 atoms, 8 k-points): 9 s on 4 vCPUs (AMD EPYC).", "r²SCAN relaxation (36 atoms, 18 k-points, 5 steps): 12 s on 16 vCPUs (AMD EPYC).", "HSEsol relaxation (36 atoms, 8 k-points, 5 steps): 7.8 min on 16 vCPUs (AMD EPYC).", "r²SCAN single point with band energies, 2 runs (36 atoms, 18 k-points): 10 s (bands at 36 k-points) and 10 s (bands at 24 k-points) on 16 vCPUs (AMD EPYC).", "HSEsol single point with band energies (36 atoms, 18 k-points, bands at 2 k-points): 2.7 min on 32 vCPUs (Intel Xeon).", "Together these used 3.8 vCPU-hours."]}}